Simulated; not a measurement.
{"formula": "SbCl4F", "space_group": "I-4", "property": "spin–orbit splittings at the band edges", "method": {"name": "r²SCAN with spin–orbit coupling", "program": "dft", "known_error": "In our tests on 11 semiconductors with no atom heavier than tellurium, r²SCAN's split-off energies were typically 5% under the measured ones (in Carrier and Wei, arXiv:cond-mat/0403409), while its gaps are usually too narrow, and its spin splittings have had only one test against measurement (Sakano et al., arXiv:1205.3005)."}, "notes": ["The bands, and so the gap, were made self-consistent with spin–orbit coupling, with no atom moved.", "Coordinates of k are in the reciprocal axes of the conventional cell."], "caution": "The crystal's structure or ground state is in some doubt; see the notes after the results.", "values": {"r²SCAN_gap_without_the_coupling_eV": 1.92, "r²SCAN_gap_with_the_coupling_eV": 1.91, "valence_top_at": "near k = (0.33, 0.08, 0.42)", "conduction_bottom_at": "Γ", "valence_spin_splitting_meV": 12, "conduction_spin_splitting_meV": 0, "conduction_spin_splitting_coefficient_α_eV_Å": "under 0.05"}, "structure": {"cell": {"a": 12.776, "c": 7.778}, "sites": [["Sb", "8g", 0.0485, 0.2245, 0.0314], ["Cl", "8g", 0.0419, 0.1696, 0.3155], ["Cl", "8g", 0.0373, 0.2303, 0.7349], ["Cl", "8g", 0.0581, 0.6313, 0.0713], ["Cl", "8g", 0.2002, 0.7122, 0.4529], ["F", "8g", 0.0798, 0.8775, 0.01]], "relaxed_in": "r²SCAN+rVV10", "starting_structure": "a calculated one from the Materials Project"}, "ground_state": {"method": "r²SCAN+rVV10", "program": "dft", "energy_above_hull_meV_per_atom": 0, "magnetic_order": "none"}, "notes_on_the_results": {"notes": ["Without the coupling, neither edge is a threefold level that lies clear of the other bands, so no split-off energy is given.", "Spins at the valence edge: the band's two branches lie 12 meV apart. The edge lies 0.114 Å⁻¹ from the zone-boundary point k = (0.5, 0, 0.5), where time reversal makes them meet, and 9.9 meV higher than the band there. The mean of the two branches is higher at the edge too, and without the coupling the edge already lies 0.14 Å⁻¹ from that point. So it has been moved by something besides the splitting, and no linear coefficient describes it. Close to that point the band's branches part by 2αk, with α of 0.13 eV Å roughly along [3 −2 3] and next to nothing across it, which doesn't count as the edge's.", "Spins at the conduction edge: the band's two branches lie within 1 meV of each other. Near Γ they have no splitting that is linear in k, or one with a coefficient under 0.05 eV Å.", "The remaining notes are on the crystal's structure and ground state.", "In our tests on crystals of molecules, so narrow a gap in r²SCAN+rVV10 was typically 25 to 40% narrower than HSE06's, which may itself be too narrow."]}, "run_times": {"this_property": ["r²SCAN single point (24 atoms, 3×3×3 k-mesh): 22 s on 4 vCPUs (AMD EPYC).", "r²SCAN single point (24 atoms, 81 k-points): 10 s on 16 vCPUs (AMD EPYC).", "r²SCAN single point with band energies, 2 runs (24 atoms, 3×3×3 k-mesh, bands at 27 k-points): 14 to 18 s each on 16 vCPUs (AMD EPYC).", "r²SCAN+SOC single point with band energies (24 atoms, 3×3×3 k-mesh, with a search for the band edges over many further k-points): 71 s on 16 vCPUs (AMD EPYC).", "Together these used 32 vCPU-minutes."]}}